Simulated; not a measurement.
{"formula": "MoCoPt6", "space_group": "C2/m", "property": "electric field gradients and quadrupole couplings", "method": {"name": "r²SCAN", "program": "dft", "known_error": "These runs use the DFT code's usual PAW data, as the ground state did."}, "notes": ["The gradients are for atoms at rest. Vzz is the tensor's principal value of largest size. A coupling is the size of eQVzz/h, for the isotope's tabulated quadrupole moment Q (Stone, IAEA, INDC(NDS)-0833, 2021). A site's number counts its element's sites in the structure's order.", "Spin–orbit coupling is left out, which can move the gradients at and beside Pt. In our tests it moved some heavy elements' by next to nothing, and Bi's in Bi₂Se₃ by over half.", "The gradients are those of the magnetic state, whose order, uneven filling of the orbitals or slight distortion can give a site a gradient or an asymmetry that the structure's symmetry forbids. Where it makes a site's atoms differ, the largest is given. An NQR line leaves out the hyperfine field of that order, which would split it.", "The remaining notes are on the crystal's structure and ground state.", "r²SCAN puts the magnetic metals Cr, Fe and Co too low in energy beside many of their compounds, so one that has been made can seem unstable, most of all where that element is among its competing phases.", "r²SCAN can give a metal moments that are too large, or that the real one lacks, and can choose the wrong order."], "caution": "Some of these results are doubtful; see the notes after them.", "structure": {"cell": {"a": 8.82, "b": 3.875, "c": 7.744, "beta": 116.08}, "sites": [["Mo", "2a", 0, 0, 0], ["Co", "2c", 0, 0, 0.5], ["Pt", "4i", 0.2499, 0, 0.3767], ["Pt", "4i", 0.2501, 0, 0.8744], ["Pt", "4i", 0.4989, 0, 0.7516]], "relaxed_in": "r²SCAN", "starting_structure": "a calculated one from the Alexandria database"}, "values": {"sites": {"Mo": {"Vzz_1e21_V_per_m2": -1.6, "asymmetry": 0.41, "isotope": "95Mo", "quadrupole_coupling_size_MHz": 0.852, "highest_NQR_line_MHz": 0.248}, "Co": {"Vzz_1e21_V_per_m2": -3.47, "asymmetry": 0.33, "isotope": "59Co", "quadrupole_coupling_size_MHz": 35.2, "highest_NQR_line_MHz": 7.46}, "Pt1": {"Vzz_1e21_V_per_m2": 2.48, "asymmetry": 0.22, "Vzz_axis": "along its bonds to Mo and Pt"}, "Pt2": {"Vzz_1e21_V_per_m2": -2.27, "asymmetry": 0.04, "Vzz_axis": "at 51° to its shortest bond (to Pt)"}, "Pt3": {"Vzz_1e21_V_per_m2": -12.2, "asymmetry": 0.13, "Vzz_axis": "at 89° to its shortest bond (to Mo)"}}}, "ground_state": {"method": "r²SCAN", "program": "dft", "energy_above_hull_meV_per_atom": 18, "magnetic_order": "ferromagnetic"}, "notes_on_the_results": {"notes": ["By Löwdin's projections in the DFT code, Pt1's d orbitals hold 8.97 electrons, and dxy + dx²−y² − (dxz + dyz)/2 − dz² is +0.04, with z along the axis of Vzz; Pt2's d orbitals hold 8.91 electrons, and dxy + dx²−y² − (dxz + dyz)/2 − dz² is −0.07, with z along the axis of Vzz; Pt3's d orbitals hold 8.98 electrons, and dxy + dx²−y² − (dxz + dyz)/2 − dz² is −0.05, with z along the axis of Vzz. These counts move charge from anions to cations, so they compare only between sites with like neighbours, and to about 0.03 electron. A positive imbalance makes Vzz more positive, but uneven p orbitals, which aren't counted, often outweigh it.", "The gradient at Pt1, Pt2 and Pt3 is what is left of large parts that cancel.", "At Mo and Co, a coarser mesh of k-points may change the gradient by up to a quarter, or by 0.04 × 10²¹ V/m² where it is small.", "We haven't compared a gradient at Pt1, Pt2 and Pt3 with measurement, so the known error doesn't cover it."]}, "run_times": {"this_property": ["r²SCAN single point with electric field gradients (8 atoms, 3,630 k-points, spin-polarised): 4.9 min on 16 vCPUs (Intel Xeon).", "r²SCAN single point with electric field gradients on a coarser k-mesh as a check (8 atoms, 1,728 k-points, spin-polarised): 88 s on 16 vCPUs (Intel Xeon).", "r²SCAN single point (8 atoms, 960 k-points, spin-polarised): 76 s on 16 vCPUs (AMD EPYC).", "Together these used 2.0 vCPU-hours."]}}